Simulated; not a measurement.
{"material": "amorphous SiO₂/largely crystalline HfO₂ with an oxide layer of 50% Pm and 50% Zr, at 3.6×10¹⁴ cations/cm²", "family": "thinner and thicker dipole layers between amorphous silica and largely crystalline hafnia", "design": {"dopant": "Pm", "codopant": "Zr", "share": 50, "cations": 4}, "added_cations_1e14_per_cm2": {"Pm": 1.81, "Zr": 1.81}, "method": "Learned potentials made this structure. NEP89 quenched the two films, and PET-MAD relaxed them, and then, with every mass set to 25 u, melted the middle of the stack at 5000 K, held it at 3200 K for 4.5 ps, cooled it to 1400 K in 9 ps and then to 100 K, and relaxed it. r²SCAN in our DFT code at 500 eV (PAW, Γ point, dipole correction) then relaxed it for up to 12 steps, towards 0.12 eV/Å. Atoms tagged 0 stayed where the potentials put them, and those tagged 2 moved as one body. The undoped stacks' and crystalline oxides' values were calculated beforehand in our DFT code, with the same PAW files. A threshold shift is the vacuum step of a blank, which is the same stack with a layer of HfO₂, less this stack's. The learned potential is poor for open 4f shells, so it melted La in place of Pm, and only the DFT relaxation tells the two apart. There Pm is trivalent, with its 4f electrons held in the core, so their levels are left out of the gap. The blank's layer has as many cations as this one. What HSE06 adds to the blank is taken from a blank with eight. No cell was tested for whether bonds still join the silica to the hafnia.", "check_against_measurements": "At this dose the method failed its check. With La, Al and Y, mean shifts from the blank were 0.165 V off, where predicting no shift gives 0.166, though the three came out in the measured order. From the stack with no layer, which wasn't the check's zero, they were 0.05 V off. The measured values were interpolated or scaled from other doses, and the other elements and quantities are unchecked at this one. No measured shift was compared for Pm. No measured shift was compared for Zr.", "limits": "There is no silicon channel, gate metal or fixed charge, and the layer was put at the interface by hand. The potentials have no explicit long-range electrostatics. PET-MAD's energies favour large dipoles more than r²SCAN's do, so it probably exaggerates differences between layers. The slab's free faces can set its gap. The melt's height is fixed by an assumed volume for each oxide, which the added thickness mostly repeats.", "note": "This is one small glass. Its step scatters from glass to glass by 0.6 to 1.2 V, depending on the layer, so only the mean of many is a prediction. A state's shares are as our DFT code divides it among the atoms, and another division would give other shares.", "caution": "Some of these results are doubtful; see the notes after them.", "zero_of_the_shifts": "The blank only adds HfO₂ to HfO₂, which should shift nothing, yet its vacuum step lies 0.21 ± 0.05 V from that of the stack with no layer, for an unknown cause. So the zero of these shifts is unsure by about that much, and those from the blank were mostly more negative than the measured ones.", "threshold_shift_of_all_cells_V": {"mean": -0.258, "standard_error": 0.069, "cells": 127, "mean_from_the_stack_with_no_layer": -0.045}, "r2SCAN": {"vacuum_step_hafnia_less_silica_eV": -1.622, "slab_gap_eV": 3.864, "highest_filled_state_shares": {"O": 0.95, "Si": 0.04, "Hf": 0.0, "Pm": 0.01, "Zr": 0.0}, "lowest_empty_state_shares": {"O": 0.4, "Si": 0.0, "Hf": 0.59, "Pm": 0.0, "Zr": 0.01}, "threshold_shift_V": 0.026, "largest_force_left_eV_per_angstrom": 0.072, "dopants": {"Pm": {"effective_coordination_number": 6.44, "oxygen_bond_angstrom": 2.411, "share_of_its_oxygens_on_Si": 0.77, "share_of_its_oxygens_on_Hf": 0.54}, "Zr": {"effective_coordination_number": 4.85, "oxygen_bond_angstrom": 2.043, "share_of_its_oxygens_on_Si": 0.3, "share_of_its_oxygens_on_Hf": 0.7}}, "Si_O_Si_bridges": 42, "oxygens_on_one_Si": 13, "O_O_bonds": 0}, "structure_from_the_learned_potentials": {"cell_angstrom": [10.5, 10.5, 28.0], "elements": "O O Si O O O O O O Si Si O Si Si Si O O O Si O O O Si O O O Si Si O O Si O O O Si O Si O O Si O O O O O Si O Si O Si Si O O Si Si Si O O O O O Si O O O O Si Si O O O O Hf O O Hf Hf O O Hf O O O Hf O O O O O O O O O Hf O O O Hf Hf O O Hf O Hf O O Hf O Hf O Hf O O O Hf O Hf Hf O O O O O Hf Hf O Hf Hf Hf Hf O O O O O O Hf O O O O Hf O O O Pm O Zr Pm O O Zr O O O", "tags": "01111011100000101111101111100001011011100010001001100011011011101101010121122121111122211211222211222111122221212111122222112112111111221122222211111111111", "positions_angstrom": [[4.499, 5.243, 8.097], [2.096, 2.213, 9.523], [3.529, 1.979, 12.816], [8.649, 10.343, 10.792], [0.117, 8.404, 15.017], [5.368, 9.921, 7.927], [6.422, 9.178, 11.549], [10.105, 2.718, 9.774], [10.076, 4.844, 10.738], [0.792, 3.009, 8.748], [7.914, 2.068, 6.473], [8.447, 5.785, 8.606], [2.76, 0.124, 5.733], [0.438, 2.083, 5.963], [9.489, 6.051, 9.866], [2.792, 8.955, 5.319], [9.253, 5.696, 13.468], [0.385, 6.807, 9.428], [8.408, 6.734, 12.576], [8.625, 6.856, 10.986], [8.784, 10.311, 14.674], [0.823, 3.657, 5.578], [1.738, 6.513, 10.36], [6.257, 0.844, 9.939], [0.86, 10.406, 10.344], [8.329, 3.242, 11.686], [2.286, 0.745, 10.184], [3.788, 9.513, 8.12], [1.086, 4.467, 8.029], [6.609, 2.054, 5.468], [2.963, 7.455, 6.15], [3.185, 7.18, 9.835], [4.731, 3.863, 5.843], [5.5, 1.943, 15.758], [3.903, 5.689, 9.566], [4.02, 1.155, 5.314], [10.477, 4.748, 13.995], [4.51, 7.652, 12.56], [2.674, 7.786, 14.896], [8.201, 5.135, 7.15], [9.337, 1.757, 5.72], [6.716, 5.608, 6.581], [10.214, 1.632, 11.981], [8.079, 3.522, 7.177], [2.84, 0.066, 7.352], [6.01, 0.874, 8.343], [5.137, 5.466, 10.547], [5.057, 2.26, 6.001], [9.622, 5.495, 6.379], [9.926, 3.292, 11.352], [7.462, 2.639, 12.889], [3.342, 8.028, 7.627], [1.396, 0.926, 5.273], [5.08, 5.308, 6.568], [9.618, 9.107, 14.015], [7.067, 0.093, 11.133], [7.493, 1.018, 7.664], [3.341, 10.088, 9.639], [1.347, 5.348, 14.535], [1.676, 6.366, 6.167], [2.468, 5.009, 10.121], [5.969, 8.226, 12.818], [6.428, 3.792, 13.208], [4.261, 6.503, 5.77], [1.445, 7.062, 11.829], [8.63, 8.187, 13.202], [0.707, 5.04, 6.516], [10.128, 0.148, 11.366], [0.707, 1.94, 7.545], [4.043, 3.302, 12.115], [5.08, 1.998, 7.614], [2.77, 0.947, 11.754], [9.031, 4.724, 21.188], [5.451, 7.291, 18.982], [6.741, 10.283, 16.724], [3.78, 2.137, 22.294], [7.28, 2.138, 22.296], [3.071, 1.993, 17.213], [5.529, 6.086, 22.669], [1.64, 8.986, 16.19], [3.812, 9.984, 16.85], [8.027, 2.126, 14.313], [4.061, 4.631, 16.918], [7.167, 6.137, 18.541], [0.276, 8.86, 20.912], [9.032, 3.282, 22.718], [3.779, 8.859, 20.909], [8.981, 10.439, 18.998], [7.264, 7.631, 17.281], [3.784, 6.138, 20.71], [7.235, 4.805, 16.978], [2.01, 10.462, 19.093], [7.274, 8.858, 20.911], [9.024, 9.972, 21.195], [7.278, 6.14, 20.71], [9.025, 0.838, 22.668], [5.454, 2.027, 18.628], [0.446, 6.297, 18.582], [5.527, 9.976, 21.198], [7.284, 3.609, 20.902], [2.029, 3.279, 22.712], [0.232, 0.82, 18.481], [5.503, 9.986, 19.003], [6.8, 0.477, 14.787], [10.494, 5.472, 16.935], [0.28, 6.14, 20.709], [5.532, 4.726, 21.187], [5.528, 0.841, 22.675], [0.276, 7.383, 22.298], [1.188, 7.932, 17.868], [3.778, 7.384, 22.298], [3.908, 7.196, 17.015], [9.024, 8.528, 22.723], [2.532, 2.365, 14.102], [9.21, 3.951, 17.091], [2.15, 10.374, 14.69], [3.96, 5.905, 18.549], [0.278, 2.136, 22.292], [2.027, 6.084, 22.665], [3.782, 3.608, 20.9], [2.028, 0.837, 22.665], [0.276, 0.889, 20.709], [6.768, 6.705, 12.803], [7.177, 0.785, 18.46], [7.274, 7.383, 22.299], [2.072, 5.242, 19.027], [3.538, 1.148, 15.448], [2.027, 9.971, 21.193], [3.008, 5.908, 15.444], [5.725, 3.386, 17.164], [9.015, 5.244, 19.003], [7.738, 2.382, 17.458], [0.503, 0.173, 16.66], [10.403, 2.671, 18.018], [3.786, 0.889, 20.711], [2.027, 8.527, 22.721], [3.793, 0.752, 18.54], [5.603, 4.75, 19.022], [7.275, 0.889, 20.712], [0.28, 3.609, 20.898], [5.525, 8.53, 22.727], [2.031, 4.723, 21.187], [9.028, 6.086, 22.667], [5.53, 3.284, 22.713], [6.144, 9.146, 14.159], [2.573, 8.783, 12.756], [6.938, 1.107, 12.417], [5.092, 5.006, 12.48], [0.155, 1.565, 14.432], [4.326, 5.444, 14.222], [0.265, 3.695, 12.784], [5.507, 8.567, 17.391], [4.574, 0.969, 13.616], [0.018, 9.81, 12.763], [9.888, 3.732, 15.174]]}, "structure_after_r2SCAN": {"cell_angstrom": [10.5, 10.5, 28.0], "elements": "O O Si O O O O O O Si Si O Si Si Si O O O Si O O O Si O O O Si Si O O Si O O O Si O Si O O Si O O O O O Si O Si O Si Si O O Si Si Si O O O O O Si O O O O Si Si O O O O Hf O O Hf Hf O O Hf O O O Hf O O O O O O O O O Hf O O O Hf Hf O O Hf O Hf O O Hf O Hf O Hf O O O Hf O Hf Hf O O O O O Hf Hf O Hf Hf Hf Hf O O O O O O Hf O O O O Hf O O O Pm O Zr Pm O O Zr O O O", "tags": "01111011100000101111101111100001011011100010001001100011011011101101010121122121111122211211222211222111122221212111122222112112111111221122222211111111111", "positions_angstrom": [[4.499, 5.243, 8.097], [2.088, 2.235, 9.53], [3.443, 2.076, 12.749], [8.596, 10.535, 10.796], [-0.134, 8.681, 15.091], [5.368, 9.921, 7.927], [6.41, 9.333, 11.563], [10.09, 2.798, 9.769], [10.059, 4.924, 10.775], [0.792, 3.009, 8.748], [7.914, 2.068, 6.473], [8.447, 5.785, 8.606], [2.76, 0.124, 5.733], [0.438, 2.083, 5.963], [9.44, 6.106, 9.886], [2.792, 8.955, 5.319], [9.003, 5.778, 13.492], [0.334, 6.863, 9.449], [8.211, 6.851, 12.572], [8.508, 6.882, 10.986], [8.593, 10.558, 14.498], [0.823, 3.657, 5.578], [1.707, 6.606, 10.369], [6.2, 0.947, 9.934], [0.827, 10.455, 10.349], [8.265, 3.284, 11.59], [2.274, 0.758, 10.161], [3.788, 9.513, 8.12], [1.086, 4.467, 8.029], [6.609, 2.054, 5.468], [2.963, 7.455, 6.15], [3.128, 7.252, 9.777], [4.731, 3.863, 5.843], [5.284, 2.296, 15.708], [3.862, 5.776, 9.53], [4.02, 1.155, 5.314], [10.275, 4.895, 14.021], [4.321, 8.051, 12.524], [2.407, 8.07, 14.821], [8.201, 5.135, 7.15], [9.337, 1.757, 5.72], [6.716, 5.608, 6.581], [10.239, 1.744, 11.97], [8.079, 3.522, 7.177], [2.84, 0.066, 7.352], [6.01, 0.874, 8.343], [5.112, 5.649, 10.518], [5.057, 2.26, 6.001], [9.622, 5.495, 6.379], [9.876, 3.378, 11.344], [7.362, 2.831, 12.822], [3.342, 8.028, 7.627], [1.396, 0.926, 5.273], [5.08, 5.308, 6.568], [9.432, 9.295, 13.977], [7.013, 0.251, 11.145], [7.493, 1.018, 7.664], [3.32, 10.106, 9.628], [1.125, 5.58, 14.505], [1.676, 6.366, 6.167], [2.456, 5.09, 10.17], [5.819, 8.45, 12.817], [6.366, 4.034, 13.096], [4.261, 6.503, 5.77], [1.426, 7.21, 11.815], [8.52, 8.292, 13.18], [0.707, 5.04, 6.516], [10.091, 0.264, 11.352], [0.707, 1.94, 7.545], [4.01, 3.351, 12.003], [5.08, 1.998, 7.614], [2.756, 0.954, 11.738], [8.774, 5.133, 21.122], [5.189, 7.658, 18.884], [6.508, 10.624, 16.67], [3.523, 2.546, 22.227], [7.023, 2.547, 22.229], [2.851, 2.355, 17.138], [5.272, 6.495, 22.602], [1.432, 9.303, 16.148], [3.577, 10.338, 16.793], [7.887, 2.375, 14.277], [3.859, 5.012, 16.83], [6.914, 6.49, 18.457], [0.019, 9.269, 20.846], [8.776, 3.69, 22.651], [3.522, 9.268, 20.843], [8.731, 10.788, 18.938], [7.005, 7.969, 17.188], [3.527, 6.547, 20.643], [7.018, 5.142, 16.92], [1.767, 10.852, 19.032], [7.017, 9.267, 20.844], [8.767, 10.381, 21.129], [7.021, 6.548, 20.643], [8.768, 1.247, 22.601], [5.217, 2.39, 18.572], [0.175, 6.665, 18.506], [5.27, 10.385, 21.132], [7.027, 4.018, 20.835], [1.772, 3.688, 22.645], [-0.019, 1.162, 18.412], [5.251, 10.355, 18.936], [6.59, 0.743, 14.71], [10.218, 5.837, 16.858], [0.023, 6.549, 20.642], [5.275, 5.135, 21.12], [5.272, 1.25, 22.608], [0.02, 7.792, 22.232], [0.873, 8.342, 17.863], [3.521, 7.793, 22.232], [3.59, 7.575, 16.942], [8.767, 8.936, 22.656], [2.395, 2.555, 13.95], [8.993, 4.265, 17.067], [1.922, 10.659, 14.635], [3.697, 6.278, 18.463], [0.021, 2.545, 22.226], [1.771, 6.493, 22.598], [3.525, 4.017, 20.833], [1.771, 1.246, 22.599], [0.019, 1.298, 20.642], [6.566, 6.905, 12.793], [6.93, 1.138, 18.401], [7.018, 7.792, 22.233], [1.816, 5.626, 18.954], [3.336, 1.463, 15.411], [1.771, 10.38, 21.127], [2.796, 6.196, 15.339], [5.507, 3.732, 17.103], [8.762, 5.616, 18.948], [7.497, 2.722, 17.407], [0.285, 0.558, 16.573], [10.14, 3.03, 18.085], [3.529, 1.298, 20.644], [1.771, 8.936, 22.654], [3.556, 1.126, 18.484], [5.35, 5.128, 18.954], [7.018, 1.298, 20.645], [0.023, 4.018, 20.831], [5.268, 8.939, 22.661], [1.775, 5.132, 21.12], [8.771, 6.495, 22.6], [5.274, 3.692, 22.646], [6.026, 9.35, 14.173], [2.364, 8.996, 12.754], [6.803, 1.294, 12.399], [4.919, 5.116, 12.401], [-0.033, 1.758, 14.366], [4.064, 5.708, 14.064], [0.069, 3.791, 12.862], [5.26, 8.923, 17.304], [4.486, 1.141, 13.653], [-0.086, 9.908, 12.74], [9.788, 3.868, 15.236]]}, "notes_on_the_results": {"known_limit": "Where our DFT code holds a lanthanide's 4f shell in the core, it uses pslibrary's PAW files with an added f projector. That projector was set by agreement with VASP, so a repeat in VASP isn't wholly independent. "}, "run_times": ["melt and quench of 2 cells with the learned potential PET-MAD, 64 runs (155 atoms): 2,363 to 4,359 s each on 4 vCPUs (AMD EPYC, Intel Xeon).", "r²SCAN relaxation in our DFT code, 127 runs (155 atoms): 109 to 729 s each on 16 vCPUs (AMD EPYC, Intel Xeon).", "HSE06 single point in our DFT code, 4 runs (155 atoms): 402 to 594 s each on 16 vCPUs (AMD EPYC)."]}